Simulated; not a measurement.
{"formula": "FeRu5Al6", "space_group": "Immm", "property": "Mössbauer parameters", "of": {"nucleus": "99Ru"}, "method": {"name": "r²SCAN", "program": "dft", "known_error": "In our tests its isomer shifts missed 11 measured ones by 0.06 mm/s on average, of a range of 1.9."}, "notes": ["The parameters are for atoms at rest. Velocities are for the γ ray of 89.4 keV. The coupling is eQVzz, for the excited level's tabulated quadrupole moment Q of +231 mb (Stone, IAEA, INDC(NDS)-0833, 2021). A site's number counts its element's sites in the structure's order.", "The hyperfine field rests on the calculated magnetic order, leaves out its orbital and dipolar parts, which can be as large, and isn't given as a value. In our tests on two oxides, with parallel spins, it was 0.9 and 2.9 times the measured one.", "The isomer shift is against Ru metal, from the density at the nucleus by a straight line that is fitted to the measured shifts of 11 sites. Four of those are complex ions, which we calculated in salts of our own choice. We haven't compared this nucleus's calculated couplings with measured ones.", "The gradients are those of the magnetic state, whose order, uneven filling of the orbitals or slight distortion can give a site a gradient or an asymmetry that the structure's symmetry forbids.", "The remaining notes are on the crystal's structure and ground state.", "r²SCAN can give a metal moments that are too large, or that the real one lacks, and can choose the wrong order."], "values": {"sites": {"Ru1": {"isomer_shift_mm_per_s": -0.37, "quadrupole_coupling_mm_per_s": 0.74, "Vzz_1e21_V_per_m2": 9.51, "asymmetry": 0.04, "Vzz_axis": "along b", "contact_hyperfine_field_T": null}, "Ru2": {"isomer_shift_mm_per_s": -0.43, "quadrupole_coupling_mm_per_s": -0.04, "Vzz_1e21_V_per_m2": -0.56, "asymmetry": 0.77, "Vzz_axis": "along c", "contact_hyperfine_field_T": null}, "Ru3": {"isomer_shift_mm_per_s": -0.43, "quadrupole_coupling_mm_per_s": -0.16, "Vzz_1e21_V_per_m2": -2.12, "asymmetry": 0.28, "Vzz_axis": "along b", "contact_hyperfine_field_T": null}}, "mean_isomer_shift_mm_per_s": -0.42}, "structure": {"cell": {"a": 4.199, "b": 6.052, "c": 12.562}, "sites": [["Fe", "2a", 0, 0, 0], ["Ru", "2d", 0.5, 0, 0.5], ["Ru", "4i", 0, 0, 0.3298], ["Ru", "4j", 0.5, 0, 0.1516], ["Al", "4h", 0, 0.2261, 0.5], ["Al", "8l", 0, 0.2619, 0.1728]], "relaxed_in": "r²SCAN", "starting_structure": "a calculated one from the Alexandria database"}, "ground_state": {"method": "r²SCAN", "program": "dft", "energy_above_hull_meV_per_atom": 0, "magnetic_order": "antiferromagnetic"}, "notes_on_the_results": {"notes": ["At Ru1 the calculation gives a contact hyperfine field of zero.", "At Ru2 the calculation gives a contact hyperfine field of size 3.0 T.", "At Ru3 the calculation gives a contact hyperfine field of zero.", "By Löwdin's projections, Ru1's d orbitals hold 7.68 electrons, and dxy + dx²−y² − (dxz + dyz)/2 − dz² is −0.02, with z along the axis of Vzz; Ru2's d orbitals hold 7.69 electrons, and dxy + dx²−y² − (dxz + dyz)/2 − dz² is +0.02, with z along the axis of Vzz; Ru3's d orbitals hold 7.65 electrons, and dxy + dx²−y² − (dxz + dyz)/2 − dz² is +0.02, with z along the axis of Vzz. These counts move charge from anions to cations, so they compare only between sites with like neighbours, and to about 0.03 electron. A positive imbalance makes Vzz more positive, but uneven p orbitals, which aren't counted, often outweigh it."]}, "run_times": {"this_property": ["r²SCAN single point with electric field gradients, 2 runs (24 atoms, spin-polarised): 43 s (256 k-points) and 69 s (576 k-points) on 16 vCPUs (AMD EPYC).", "r²SCAN single point (24 atoms, 256 k-points, spin-polarised): 50 s on 16 vCPUs (AMD EPYC).", "Together these used 43 vCPU-minutes."]}}